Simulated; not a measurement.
{"formula": "GdCrO4", "space_group": "I4_122", "property": "relaxed structure and formation energy", "method": {"name": "r²SCAN+U (U = 1 eV on Cr)", "program": "dft", "known_error": "On oxides and halides with a U in our tests, it missed measured formation enthalpies by 0.03 eV per atom and volumes by 1% on average. Its competing phases and elements may have used any of our builds. Put on one zero, their energies agreed within 0.13 meV per atom in nine of ten, but about one magnetic run in fifty ended in another state."}, "notes": ["A learned potential took the relaxation's first steps, and DFT finished it. No distortion of lower symmetry was looked for, except any that an order of spins or orbitals brings, so the crystal may be unstable against one.", "The hull is built from a list of measured and predicted phases of these elements, in the same method. Most of those were relaxed by a learned potential and then loosely by DFT, which in a few left the potential's cell as it was.", "The energies of the metals with a U, and of O₂, F₂ and Cl₂, each have a shift that is fitted to measured formation enthalpies.", "The formation energy is relative to ferromagnetic hcp Gd, Cr's fitted energy and O₂'s fitted energy.", "In our tests on oxides, the gap in r²SCAN with a U missed measured ones by 0.5 eV on average, and was about as often too wide as too narrow.", "r²SCAN+U can choose the wrong magnetic order, or give one to a crystal that really has none.", "With a U, an order of the d orbitals can distort a crystal far more than it really does."], "caution": "Some of these results are doubtful; see the notes after them.", "values": {"formation_energy_eV_per_atom": -2.749, "energy_above_hull_meV_per_atom": 0, "band_gap_eV": 0.39, "gap_is_direct": false, "least_direct_gap_eV": 0.62, "density_g_per_cm3": 5.56, "volume_Å3_per_atom": 13.6, "magnetic_order": "ferromagnetic", "kind_of_order_is_decided_in_this_method": true, "net_moment_μB_per_formula_unit": 8.0, "dimensions_of_bonding": 3, "is_polar": false, "nearest_neighbours_Å": {"Cr–O": 1.7, "Gd–O": 2.35}, "neighbours": {"Gd": "8 O (4 at 2.35 and 4 at 2.45 Å)", "Cr": "4 O at 1.70 Å [CrO₄ tetrahedron, angles 101 to 116°]", "O": "1 Cr at 1.70 Å and 2 Gd at 2.35 and 2.45 Å"}, "shortest_distances_of_other_pairs_Å": {"Gd–Cr": 3.15, "Gd–Gd": 3.93, "Cr–Cr": 3.93}, "lowest_mixture_of_other_formulas": [{"formula": "Gd2Cr3O12", "space_group": "P-42_1m", "share_of_atoms": 0.472, "formation_energy_eV_per_atom": -2.382, "structure_is_by_analogy": true}, {"formula": "GdCrO3", "space_group": "Pnma", "share_of_atoms": 0.278, "formation_energy_eV_per_atom": -3.168, "structure_is_from": "the Materials Project"}, {"formula": "Gd2CrO6", "space_group": "C2/c", "share_of_atoms": 0.25, "formation_energy_eV_per_atom": -2.951, "structure_is_by_analogy": true}], "energy_above_that_mixture_meV_per_atom": -6}, "measured": ["Measured at an unlisted temperature, in space group I4_1/amd: a = 7.204 Å and c = 6.315 Å (Comptes Rendus Hebdomadaires des Seances de l'Academie des Sciences 259, 411, 1964; COD 1008136). The relaxed volume is 0.4% smaller. The relaxed crystal is less symmetric than the measured one: its atoms are displaced by up to 0.04 Å.", "The measured magnetic order of its Cr atoms is ferromagnetic, with the Gd sublattice ordering below 4.8 K, by magnetisation and heat capacity (Palacios et al., Physical Review B, 2016).", "The measured Curie temperature of its Cr atoms is 21.3 K, by magnetisation and heat capacity (Palacios et al., Physical Review B, 2016).", "The measured Weiss temperature is 21.2 K, fitted between 30 K and room temperature, from the magnetic susceptibility, on a powder (Jiménez-Melero et al., Journal of Physics: Condensed Matter, 2006).", "A real order can be non-collinear, or repeat over a longer distance than any of the few arrangements that are calculated.", "Measured on GdCrO4 (I41/amd): saturation moment per atom 1.312 μB (powder, 4 K, SQUID magnetometry at 9 T).", "Measured on GdCrO4 (I41/amd): volume 13.66 Å³/atom (diffraction)."], "structure": {"cell": {"a": 7.195, "c": 6.306}, "sites": [["Gd", "4a", 0, 0, 0], ["Cr", "4b", 0, 0, 0.5], ["O", "16g", 0.0051, 0.6812, 0.9217]], "relaxed_in": "r²SCAN+U (U = 1 eV on Cr)", "before_relaxation": {"source": "a measured one from the Crystallography Open Database", "space_group": "I4_1/amd", "origin_choice": 2, "cell": {"a": 7.204, "c": 6.315}, "sites": [["Gd", "4a", 0, 0.75, 0.125], ["Cr", "4b", 0, 0.25, 0.375], ["O", "16h", 0, 0.068, 0.207]]}}, "notes_on_the_results": {"notes": ["The crystal's structure is within 0.1 Å of space group I4_1/amd.", "The crystal's relaxation began in space group I4_1/amd with 12 atoms in the primitive cell, and didn't keep that symmetry.", "Through its 8 O, Gd shares edges with 4 Gd and 2 Cr, and corners with 4 Cr. Through its 4 O, Cr shares edges with 2 Gd, and corners with 4 Gd.", "Learned potentials relaxed some other structures of this formula and put them higher, and DFT didn't calculate them, so one may still be lower.", "Occupations of the d shells' natural orbitals, out of 1 for each spin, with U = 1 eV on Cr: Cr, majority 0.95, 0.45, 0.43, 0.40, 0.39 and minority 0.38, 0.36 × 2, 0.32, 0.25.", "The electrons with a U may settle in several states, and this is the lowest that a search found in this cell. The orbitals with a U have less symmetry than the starting structure, and the atoms were free to follow.", "The band gap is indirect, from a point near k = (0.48, 0.48, 0.44) to a point near k = (0.25, 0.25, 0). Both edges of the gap belong to the majority spin. The least direct gap within one spin lies at a point near k = (0.37, 0.33, 0.26). Here k is in the reciprocal axes of the conventional cell."]}, "run_times": {"relaxation_and_ground_state": ["r²SCAN+U single point, 21 runs (spin-polarised): from 8 s (12 atoms, 4×4×4 k-mesh) to 34 s (24 atoms, 54 k-points, light settings) on 4 vCPUs (AMD EPYC), summing to 6.9 min.", "r²SCAN+U single point, 6 runs (24 atoms, spin-polarised, light settings): from 16 s (64 k-points) to 17 s (96 k-points) on 16 vCPUs (AMD EPYC), summing to 99 s.", "r²SCAN+U search for the lowest filling of the orbitals, 3 runs (12 atoms, 3×3×3 k-mesh, spin-polarised, light settings): 13 s to 3.1 min each on 4 vCPUs (AMD EPYC), summing to 5.3 min.", "r²SCAN+U relaxation, 5 runs (12 atoms, spin-polarised): from 11 s (5×5×5 k-mesh, 2 steps) to 22 s (256 k-points, 3 steps) on 16 vCPUs (AMD EPYC), summing to 76 s.", "r²SCAN+U single point with band energies, 2 runs (12 atoms, 256 k-points, spin-polarised): 17 s (bands at 44 k-points) and 20 s (bands at 96 k-points) on 16 vCPUs (AMD EPYC).", "r²SCAN+U single point with band energies (12 atoms, 256 k-points, bands at 10 k-points, spin-polarised): 37 s on 4 vCPUs (AMD EPYC).", "Together these used 1.8 vCPU-hours."]}}